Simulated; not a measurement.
{"formula": "Re2C", "space_group": "P6_3/mmc", "property": "relaxed structure and ground state", "method": {"name": "revPBE+D3", "program": "dft", "in_general": "The crystal is relaxed with density functional theory in a plane-wave PAW code, using revPBE+D3, with spin. That is revPBE, a GGA functional, with the D3(BJ) correction for dispersion forces. DFT starts from a learned potential's guess (PET-MAD or PET-OMat) where that lies near the starting structure, and from the starting structure too where the guess goes far. A few collinear magnetic orders are tried wherever a moment survives, and the relaxation keeps the starting symmetry unless such an order lowers it. All this is at 0 K, for perfectly ordered crystals, without zero-point energy, spin–orbit coupling or a Hubbard U."}, "values": {"volume_Å3_per_atom": 11.37, "density_g_per_cm3": 18.72, "formation_energy_eV_per_atom": -0.097, "band_gap_eV": 0.0, "magnetic_order": "none"}, "structure": {"cell": {"a": 2.83, "c": 9.829}, "sites": [["Re", "4f", "1/3", "2/3", 0.6083], ["C", "2c", "1/3", "2/3", 0.25]], "relaxed_in": "revPBE+D3", "starting_structure": "a calculated one from the Materials Project", "before_relaxation": {"space_group": "P6_3/mmc", "cell": {"a": 2.856, "c": 9.863}, "sites": [["Re", "4f", "1/3", "2/3", 0.6083], ["C", "2c", "1/3", "2/3", 0.25]]}}, "notes_on_the_results": {"notes": ["Relaxed Re₂C: space group P6_3/mmc, 6 atoms in the primitive cell, 11.37 Å³ per atom, 18.72 g/cm³", "Neighbours: Re has 3 C at 2.15 Å and 10 Re (3 at 2.68, 1 at 2.79 and 6 at 2.83 Å). C has 6 Re at 2.15 Å [CRe₆ trigonal prism].", "Formation energy: −0.097 eV per atom, from hcp Re (space group P6_3/mmc) and graphite (space group P6_3/mmc).", "Magnetism: no moments. No lower state came from starting with parallel spins.", "Band gap (revPBE+D3): none, so it is a metal. The density of states at the Fermi level, averaged over about 0.1 eV, is 0.25 per eV per atom."]}, "run_times": {"this_calculation": ["revPBE+D3 single point, 5 runs (6 atoms): from 3 s (192 k-points, spin-polarised) to 6 s (588 k-points, spin-polarised, light settings) on 4 vCPUs (AMD EPYC), summing to 26 s.", "revPBE+D3 relaxation, 2 runs (6 atoms): 8 s (676 k-points, 6 steps) and 8 s (1,445 k-points, 4 steps) on 4 vCPUs (AMD EPYC).", "revPBE+D3 single point with band energies (6 atoms, 784 k-points, bands at 248 k-points): 6 s on 4 vCPUs (AMD EPYC).", "s-dftd3, D3 dispersion energies at several volumes (6 atoms): 1 s on 4 vCPUs (AMD EPYC).", "Together these used 3.3 vCPU-minutes."]}}